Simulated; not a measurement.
{"material": "amorphous Al₀.₆Mg₀.₄O₀.₉₅N₀.₂₄ on GaN", "family": "amorphous insulators on GaN and silicon carbide", "design": {"channel": "GaN", "host": "Al", "guest": "Mg", "share": 0.4, "nitrogen": 0.2}, "what": "one periodic stack of amorphous Al₀.₆Mg₀.₄O₀.₉₅N₀.₂₄ and GaN(0001), with two interfaces", "formula": "Al39Ga120Mg26H18N137O68", "method": "Quenched from the melt with the learned potential PET-MAD, and partly relaxed in r²SCAN with the channel's inner planes held. The barriers use this stack's line-up, HSE06 edges for the channel, and dielectric-dependent PBE0 edges for the vibrating glass. The channel is two mirrored halves, whose backs are capped with hydrogen and face each other across a gap.", "check_against_measurements": {"summary": "Barriers for holes were compared with 18 photoemission values from three groups, mostly of simple oxides on GaN. A change of insulator within one group's values was 0.63 eV off, against 1.03 eV for predicting no change, but among the metal oxides alone it was hardly better than predicting no change. Barriers for electrons failed the same check (1.6 eV off, no better than no change), and oxynitrides, the interface's own dipole and the other properties are unchecked.", "properties": {"barrier for holes": {"bar": "missed, with an error in a change of 0.63 eV, where 0.5 was allowed and predicting no change gives 1.03", "least_change_taken_as_resolved": "0.65 eV"}}, "failed": {"barrier for electrons": "an error in a change of 1.63 eV, against a bar of 0.50 and 1.60 for predicting no change"}}, "known_limit": "Against 12 measured cases on GaN and SiC, ten of this method's conduction edges were within about 0.8 eV, as often high as low. MgO's was about 3 eV too low, and that of an oxide of Al and Ti 1.5 eV too high. So a change in the barrier for electrons between insulators was no better than predicting none.", "caveats": ["By our own rule, a cell is partly crystallised if its cations' strongest Bragg peak is over half a perfect crystal's. Glassy ones have 0.15 to 0.4 of it, and some lie between.", "The hybrid's gaps of these glasses can miss those of real films by about 2 eV either way. Silica's is 9.9 eV against a measured 8.9 (Afanas'ev and Stesmans, 2000), and MgO's barriers on GaN are 2.3 eV for holes and 0.1 for electrons, against a measured 1.2 and 2.8 (Supardan and colleagues, 2019)."], "against_photoemission": "This very pair wasn't compared. In the check's Al₂O₃ on GaN, the insulator's conduction edge over the channel's valence edge is 0.13 eV above the median of 3 series of measurements (whose values span 0.8 eV), and the barrier for holes is within 0.1 eV of the median of 2 series of measurements (whose values span 0.8 eV). In the check's Al₀.₆₄Ti₀.₃₆O₁.₆₈ on GaN, the insulator's conduction edge over the channel's valence edge is 1.55 eV above one group's measured value, and the barrier for holes is 0.66 eV above one group's measured value. Nitrogen moves the valence edge, and this design may miss by another amount.", "quench_ps": 14.1, "partly_crystallised": false, "strongest_bragg_peak_of_the_cations": 0.282, "barriers_ev": {"electrons": 1.893, "holes": 0.24}, "r2scan_gap_at_one_k_point_ev": 1.285, "largest_force_left_ev_angstrom": 0.034, "structure_from_learned_potential": {"lattice_angstrom": [[9.567, 5.524, 0.0], [-9.567, 5.524, 0.0], [0.0, 0.0, 48.356]], "sites_fractional": [["Ga", 0.0022, 0.5032, 0.5804], ["Ga", 0.1703, 0.8324, 0.581], ["Ga", 0.9992, 0.9987, 0.582], ["Ga", 0.1691, 0.3368, 0.5782], ["Ga", 0.3371, 0.6707, 0.5781], ["Ga", 0.3429, 0.1758, 0.5838], ["Ga", 0.5004, 0.505, 0.5804], ["Ga", 0.6713, 0.8361, 0.5765], ["Ga", 0.5041, 0.0036, 0.5795], ["Ga", 0.6668, 0.3365, 0.5801], ["Ga", 0.8375, 0.6683, 0.582], ["Ga", 0.8301, 0.165, 0.5774], ["N", 0.1693, 0.6682, 0.566], ["N", 0.3356, 0.0052, 0.5692], ["N", 0.17, 0.1661, 0.5693], ["N", 0.3347, 0.5029, 0.5658], ["N", 0.5041, 0.8381, 0.5655], ["N", 0.5015, 0.3382, 0.5672], ["N", 0.671, 0.6677, 0.5668], ["N", 0.8386, 0.0026, 0.5657], ["N", 0.6656, 0.17, 0.5661], ["N", 0.8344, 0.502, 0.5671], ["N", 0.0044, 0.8356, 0.5682], ["N", 0.9999, 0.3333, 0.5667], ["Ga", 0.1666, 0.6668, 0.5262], ["Ga", 0.3332, 0.0011, 0.5274], ["Ga", 0.1674, 0.1657, 0.5275], ["Ga", 0.3341, 0.5006, 0.5259], ["Ga", 0.5003, 0.8341, 0.5256], ["Ga", 0.4999, 0.3336, 0.5268], ["Ga", 0.6675, 0.6657, 0.5264], ["Ga", 0.8348, 0.0005, 0.5257], ["Ga", 0.6661, 0.1673, 0.5259], ["Ga", 0.8334, 0.5005, 0.5268], ["Ga", 0.0002, 0.8333, 0.5273], ["Ga", 0.0002, 0.3341, 0.5262], ["N", 0.0, 0.5, 0.5133], ["N", 0.1667, 0.8333, 0.5133], ["N", 0.0, 0.0, 0.5133], ["N", 0.1667, 0.3333, 0.5133], ["N", 0.3333, 0.6667, 0.5133], ["N", 0.3333, 0.1667, 0.5133], ["N", 0.5, 0.5, 0.5133], ["N", 0.6667, 0.8333, 0.5133], ["N", 0.5, 0.0, 0.5133], ["N", 0.6667, 0.3333, 0.5133], ["N", 0.8333, 0.6667, 0.5133], ["N", 0.8333, 0.1667, 0.5133], ["Ga", 0.0, 0.5, 0.4728], ["Ga", 0.1667, 0.8333, 0.4728], ["Ga", 0.0, 0.0, 0.4728], ["Ga", 0.1667, 0.3333, 0.4728], ["Ga", 0.3333, 0.6667, 0.4728], ["Ga", 0.3333, 0.1667, 0.4728], ["Ga", 0.5, 0.5, 0.4728], ["Ga", 0.6667, 0.8333, 0.4728], ["Ga", 0.5, 0.0, 0.4728], ["Ga", 0.6667, 0.3333, 0.4728], ["Ga", 0.8333, 0.6667, 0.4728], ["Ga", 0.8333, 0.1667, 0.4728], ["N", 0.1667, 0.6667, 0.4596], ["N", 0.3333, 1.0, 0.4596], ["N", 0.1667, 0.1667, 0.4596], ["N", 0.3333, 0.5, 0.4596], ["N", 0.5, 0.8333, 0.4596], ["N", 0.5, 0.3333, 0.4596], ["N", 0.6667, 0.6667, 0.4596], ["N", 0.8333, 1.0, 0.4596], ["N", 0.6667, 0.1667, 0.4596], ["N", 0.8333, 0.5, 0.4596], ["N", 0.0, 0.8333, 0.4596], ["N", 1.0, 0.3333, 0.4596], ["Ga", 0.1667, 0.6667, 0.4191], ["Ga", 0.3333, 1.0, 0.4191], ["Ga", 0.1667, 0.1667, 0.4191], ["Ga", 0.3333, 0.5, 0.4191], ["Ga", 0.5, 0.8333, 0.4191], ["Ga", 0.5, 0.3333, 0.4191], ["Ga", 0.6667, 0.6667, 0.4191], ["Ga", 0.8333, 1.0, 0.4191], ["Ga", 0.6667, 0.1667, 0.4191], ["Ga", 0.8333, 0.5, 0.4191], ["Ga", 0.0, 0.8333, 0.4191], ["Ga", 1.0, 0.3333, 0.4191], ["N", 0.0, 0.5, 0.4059], ["N", 0.1667, 0.8333, 0.4059], ["N", 0.0, 0.0, 0.4059], ["N", 0.1667, 0.3333, 0.4059], ["N", 0.3333, 0.6667, 0.4059], ["N", 0.3333, 0.1667, 0.4059], ["N", 0.5, 0.5, 0.4059], ["N", 0.6667, 0.8333, 0.4059], ["N", 0.5, 0.0, 0.4059], ["N", 0.6667, 0.3333, 0.4059], ["N", 0.8333, 0.6667, 0.4059], ["N", 0.8333, 0.1667, 0.4059], ["Ga", 0.0, 0.5, 0.3654], ["Ga", 0.1667, 0.8333, 0.3654], ["Ga", 0.0, 0.0, 0.3654], ["Ga", 0.1667, 0.3333, 0.3654], ["Ga", 0.3333, 0.6667, 0.3654], ["Ga", 0.3333, 0.1667, 0.3654], ["Ga", 0.5, 0.5, 0.3654], ["Ga", 0.6667, 0.8333, 0.3654], ["Ga", 0.5, 0.0, 0.3654], ["Ga", 0.6667, 0.3333, 0.3654], ["Ga", 0.8333, 0.6667, 0.3654], ["Ga", 0.8333, 0.1667, 0.3654], ["N", 0.1667, 0.6667, 0.3522], ["N", 0.3333, 1.0, 0.3522], ["N", 0.1667, 0.1667, 0.3522], ["N", 0.3333, 0.5, 0.3522], ["N", 0.5, 0.8333, 0.3522], ["N", 0.5, 0.3333, 0.3522], ["N", 0.6667, 0.6667, 0.3522], ["N", 0.8333, 1.0, 0.3522], ["N", 0.6667, 0.1667, 0.3522], ["N", 0.8333, 0.5, 0.3522], ["N", 0.0, 0.8333, 0.3522], ["N", 1.0, 0.3333, 0.3522], ["H", 0.3333, 1.0, 0.3311], ["H", 0.1667, 0.1667, 0.3311], ["H", 0.3333, 0.5, 0.3311], ["H", 0.5, 0.8333, 0.3311], ["H", 0.6667, 0.6667, 0.3311], ["H", 0.6667, 0.1667, 0.3311], ["H", 0.8333, 0.5, 0.3311], ["H", 0.0, 0.8333, 0.3311], ["H", 1.0, 0.3333, 0.3311], ["Ga", 0.0063, 0.5064, 0.9998], ["Ga", 0.1729, 0.8375, 0.999], ["Ga", 0.0014, 0.0028, 0.0002], ["Ga", 0.1703, 0.3363, 0.0073], ["Ga", 0.3328, 0.6688, 0.0015], ["Ga", 0.3407, 0.171, 0.0008], ["Ga", 0.5034, 0.5013, 0.9988], ["Ga", 0.6658, 0.8345, 0.0008], ["Ga", 0.5041, 0.0046, 0.9986], ["Ga", 0.6714, 0.3424, 0.0023], ["Ga", 0.8347, 0.6729, 0.0013], ["Ga", 0.8315, 0.1715, 0.997], ["N", 0.168, 0.6699, 0.0142], ["N", 0.3378, 0.0022, 0.0133], ["N", 0.1689, 0.168, 0.0132], ["N", 0.3374, 0.5026, 0.0139], ["N", 0.5007, 0.8369, 0.013], ["N", 0.5038, 0.3397, 0.0144], ["N", 0.6655, 0.6682, 0.014], ["N", 0.8333, 0.0063, 0.0122], ["N", 0.6695, 0.1719, 0.0132], ["N", 0.841, 0.5076, 0.0136], ["N", 0.006, 0.8385, 0.0131], ["N", 0.0005, 0.3349, 0.012], ["Ga", 0.1666, 0.6676, 0.054], ["Ga", 0.3341, 0.9995, 0.0534], ["Ga", 0.1669, 0.1647, 0.0545], ["Ga", 0.3363, 0.5022, 0.0547], ["Ga", 0.5005, 0.8347, 0.0536], ["Ga", 0.5005, 0.3345, 0.0541], ["Ga", 0.6662, 0.6666, 0.0539], ["Ga", 0.8331, 0.0012, 0.0531], ["Ga", 0.6666, 0.1666, 0.0535], ["Ga", 0.8345, 0.5013, 0.0539], ["Ga", 0.0015, 0.8338, 0.0535], ["Ga", 0.9976, 0.3332, 0.054], ["N", 0.0, 0.5, 0.0669], ["N", 0.1667, 0.8333, 0.0669], ["N", 0.0, 0.0, 0.0669], ["N", 0.1667, 0.3333, 0.0669], ["N", 0.3333, 0.6667, 0.0669], ["N", 0.3333, 0.1667, 0.0669], ["N", 0.5, 0.5, 0.0669], ["N", 0.6667, 0.8333, 0.0669], ["N", 0.5, 0.0, 0.0669], ["N", 0.6667, 0.3333, 0.0669], ["N", 0.8333, 0.6667, 0.0669], ["N", 0.8333, 0.1667, 0.0669], ["Ga", 0.0, 0.5, 0.1074], ["Ga", 0.1667, 0.8333, 0.1074], ["Ga", 0.0, 0.0, 0.1074], ["Ga", 0.1667, 0.3333, 0.1074], ["Ga", 0.3333, 0.6667, 0.1074], ["Ga", 0.3333, 0.1667, 0.1074], ["Ga", 0.5, 0.5, 0.1074], ["Ga", 0.6667, 0.8333, 0.1074], ["Ga", 0.5, 0.0, 0.1074], ["Ga", 0.6667, 0.3333, 0.1074], ["Ga", 0.8333, 0.6667, 0.1074], ["Ga", 0.8333, 0.1667, 0.1074], ["N", 0.1667, 0.6667, 0.1207], ["N", 0.3333, 1.0, 0.1207], ["N", 0.1667, 0.1667, 0.1207], ["N", 0.3333, 0.5, 0.1207], ["N", 0.5, 0.8333, 0.1207], ["N", 0.5, 0.3333, 0.1207], ["N", 0.6667, 0.6667, 0.1207], ["N", 0.8333, 1.0, 0.1207], ["N", 0.6667, 0.1667, 0.1207], ["N", 0.8333, 0.5, 0.1207], ["N", 0.0, 0.8333, 0.1207], ["N", 1.0, 0.3333, 0.1207], ["Ga", 0.1667, 0.6667, 0.1611], ["Ga", 0.3333, 1.0, 0.1611], ["Ga", 0.1667, 0.1667, 0.1611], ["Ga", 0.3333, 0.5, 0.1611], ["Ga", 0.5, 0.8333, 0.1611], ["Ga", 0.5, 0.3333, 0.1611], ["Ga", 0.6667, 0.6667, 0.1611], ["Ga", 0.8333, 1.0, 0.1611], ["Ga", 0.6667, 0.1667, 0.1611], ["Ga", 0.8333, 0.5, 0.1611], ["Ga", 0.0, 0.8333, 0.1611], ["Ga", 1.0, 0.3333, 0.1611], ["N", 0.0, 0.5, 0.1744], ["N", 0.1667, 0.8333, 0.1744], ["N", 0.0, 0.0, 0.1744], ["N", 0.1667, 0.3333, 0.1744], ["N", 0.3333, 0.6667, 0.1744], ["N", 0.3333, 0.1667, 0.1744], ["N", 0.5, 0.5, 0.1744], ["N", 0.6667, 0.8333, 0.1744], ["N", 0.5, 0.0, 0.1744], ["N", 0.6667, 0.3333, 0.1744], ["N", 0.8333, 0.6667, 0.1744], ["N", 0.8333, 0.1667, 0.1744], ["Ga", 0.0, 0.5, 0.2148], ["Ga", 0.1667, 0.8333, 0.2148], ["Ga", 0.0, 0.0, 0.2148], ["Ga", 0.1667, 0.3333, 0.2148], ["Ga", 0.3333, 0.6667, 0.2148], ["Ga", 0.3333, 0.1667, 0.2148], ["Ga", 0.5, 0.5, 0.2148], ["Ga", 0.6667, 0.8333, 0.2148], ["Ga", 0.5, 0.0, 0.2148], ["Ga", 0.6667, 0.3333, 0.2148], ["Ga", 0.8333, 0.6667, 0.2148], ["Ga", 0.8333, 0.1667, 0.2148], ["N", 0.1667, 0.6667, 0.2281], ["N", 0.3333, 1.0, 0.2281], ["N", 0.1667, 0.1667, 0.2281], ["N", 0.3333, 0.5, 0.2281], ["N", 0.5, 0.8333, 0.2281], ["N", 0.5, 0.3333, 0.2281], ["N", 0.6667, 0.6667, 0.2281], ["N", 0.8333, 1.0, 0.2281], ["N", 0.6667, 0.1667, 0.2281], ["N", 0.8333, 0.5, 0.2281], ["N", 0.0, 0.8333, 0.2281], ["N", 1.0, 0.3333, 0.2281], ["H", 0.3333, 1.0, 0.2492], ["H", 0.1667, 0.1667, 0.2492], ["H", 0.3333, 0.5, 0.2492], ["H", 0.5, 0.8333, 0.2492], ["H", 0.6667, 0.6667, 0.2492], ["H", 0.6667, 0.1667, 0.2492], ["H", 0.8333, 0.5, 0.2492], ["H", 0.0, 0.8333, 0.2492], ["H", 1.0, 0.3333, 0.2492], ["O", 0.0256, 0.5239, 0.9611], ["Al", 0.3537, 0.7963, 0.828], ["O", 0.23, 0.5606, 0.6628], ["Mg", 0.3303, 0.0234, 0.9413], ["N", 0.0169, 0.2033, 0.9133], ["Mg", 0.155, 0.3841, 0.6854], ["N", 0.4858, 0.6742, 0.7594], ["O", 0.4225, 0.8274, 0.8616], ["Mg", 0.3728, 0.2907, 0.698], ["O", 0.4427, 0.1808, 0.6762], ["O", 0.0348, 0.4691, 0.8105], ["Mg", 0.1896, 0.1841, 0.8096], ["O", 0.1821, 0.3505, 0.6173], ["Al", 0.3663, 0.7815, 0.898], ["N", 0.003, 0.5036, 0.6191], ["Al", 0.3813, 0.7319, 0.7788], ["N", 0.6892, 0.0597, 0.8322], ["Al", 0.8888, 0.0239, 0.7786], ["O", 0.3619, 0.1785, 0.9643], ["Al", 0.3648, 0.5875, 0.7261], ["O", 0.571, 0.0231, 0.6944], ["Al", 0.9768, 0.8178, 0.7578], ["Al", 0.6401, 0.1998, 0.8378], ["Al", 0.746, 0.1438, 0.6844], ["Al", 0.9495, 0.7539, 0.6941], ["O", 0.8813, 0.0189, 0.865], ["O", 0.7715, 0.377, 0.8448], ["Al", 0.5339, 0.8452, 0.6934], ["Al", 0.6628, 0.5572, 0.6363], ["Al", 0.1859, 0.672, 0.9476], ["Al", 0.2804, 0.9575, 0.7955], ["O", 0.3166, 0.8802, 0.6667], ["N", 0.2992, 0.3618, 0.7791], ["N", 0.8988, 0.6654, 0.821], ["O", 0.5411, 0.0288, 0.9603], ["O", 0.7357, 0.2804, 0.669], ["O", 0.3695, 0.7258, 0.7078], ["Al", 0.615, 0.0474, 0.7949], ["O", 0.1263, 0.8993, 0.8641], ["Mg", 0.5034, 0.3139, 0.7997], ["N", 0.1508, 0.9468, 0.7711], ["Al", 0.1796, 0.2878, 0.7471], ["Mg", 0.9592, 0.1442, 0.6375], ["O", 0.6724, 0.8402, 0.6155], ["O", 0.9639, 0.9868, 0.6203], ["O", 0.6657, 0.33, 0.6187], ["Mg", 0.7606, 0.6486, 0.7916], ["O", 0.3303, 0.1178, 0.8129], ["O", 0.2024, 0.6262, 0.771], ["O", 0.6146, 0.471, 0.7686], ["Al", 0.5298, 0.0922, 0.8946], ["O", 0.6619, 0.8161, 0.9622], ["O", 0.9333, 0.6403, 0.7624], ["O", 0.2088, 0.8326, 0.9616], ["Mg", 0.2073, 0.6964, 0.684], ["N", 0.6653, 0.0367, 0.8955], ["O", 0.0008, 0.3112, 0.657], ["O", 0.8234, 0.6821, 0.9635], ["Al", 0.6641, 0.2067, 0.9481], ["O", 0.1791, 0.0361, 0.9198], ["Mg", 0.1039, 0.2468, 0.8745], ["Al", 0.4685, 0.4908, 0.7602], ["N", 0.8457, 0.6743, 0.6222], ["O", 0.4628, 0.489, 0.7208], ["O", 0.7814, 0.602, 0.876], ["Mg", 0.2041, 0.4748, 0.7977], ["O", 0.8557, 0.1438, 0.71], ["O", 0.5984, 0.5021, 0.8241], ["Mg", 0.7743, 0.4837, 0.7453], ["O", 0.3672, 0.9415, 0.906], ["O", 0.7796, 0.0331, 0.6615], ["Al", 0.8238, 0.8289, 0.9489], ["Al", 0.6579, 0.9791, 0.6329], ["Al", 0.6231, 0.9245, 0.8618], ["O", 0.9761, 0.6978, 0.9171], ["Al", 0.3527, 0.836, 0.6343], ["O", 0.3674, 0.6489, 0.8155], ["O", 0.3169, 0.6468, 0.9641], ["N", 0.4934, 0.5196, 0.6198], ["O", 0.2296, 0.2358, 0.8494], ["Al", 0.0375, 0.0561, 0.9277], ["Mg", 0.0606, 0.4973, 0.7448], ["O", 0.8565, 0.4183, 0.914], ["O", 0.5494, 0.2076, 0.922], ["O", 0.2291, 0.1831, 0.727], ["O", 0.1791, 0.8025, 0.6193], ["Mg", 0.8448, 0.9647, 0.6959], ["O", 0.2871, 0.3347, 0.6681], ["Al", 0.6681, 0.8328, 0.7498], ["Mg", 0.5124, 0.6148, 0.8353], ["N", 0.7234, 0.0284, 0.767], ["O", 0.7999, 0.1419, 0.6155], ["O", 0.0266, 0.8727, 0.7222], ["Mg", 0.4724, 0.6433, 0.946], ["O", 0.021, 0.5887, 0.8632], ["O", 0.4889, 0.7538, 0.9147], ["O", 0.3647, 0.6941, 0.6162], ["Al", 0.8799, 0.1188, 0.837], ["Mg", 0.6178, 0.9248, 0.9338], ["Al", 0.8467, 0.062, 0.8986], ["O", 0.517, 0.8269, 0.6557], ["O", 0.6622, 0.6964, 0.6562], ["O", 0.974, 0.2877, 0.853], ["Al", 0.0114, 0.6633, 0.6349], ["O", 0.7924, 0.5982, 0.7097], ["O", 0.8196, 0.2052, 0.9589], ["O", 0.8584, 0.3557, 0.7437], ["O", 0.5004, 0.1462, 0.862], ["O", 0.3254, 0.9902, 0.7202], ["N", 0.8466, 0.9078, 0.9154], ["O", 0.5069, 0.9872, 0.6187], ["O", 0.9738, 0.0973, 0.8099], ["N", 0.4265, 0.9042, 0.7949], ["Al", 0.9077, 0.5652, 0.8925], ["Mg", 0.8349, 0.3214, 0.6335], ["Al", 0.0484, 0.7496, 0.8439], ["Al", 0.7549, 0.5347, 0.842], ["O", 0.9177, 0.8681, 0.6729], ["Al", 0.842, 0.8293, 0.6391], ["Mg", 0.0414, 0.6359, 0.7944], ["O", 0.6852, 0.3633, 0.9639], ["Mg", 0.8056, 0.4746, 0.6812], ["O", 0.4902, 0.4916, 0.9607], ["Mg", 0.1397, 0.8612, 0.9029], ["Al", 0.9566, 0.4302, 0.8426], ["N", 0.0042, 0.6499, 0.6734], ["O", 0.6387, 0.7744, 0.8562], ["Mg", 0.6379, 0.6296, 0.6976], ["Al", 0.8464, 0.188, 0.7445], ["Mg", 0.5072, 0.3372, 0.9458], ["Al", 0.4084, 0.0206, 0.6895], ["Mg", 0.965, 0.3403, 0.9311], ["O", 0.6067, 0.2065, 0.8017], ["Mg", 0.2922, 0.0985, 0.8546], ["Mg", 0.8057, 0.8019, 0.8776], ["O", 0.1939, 0.7945, 0.8204], ["O", 0.2053, 0.663, 0.9121], ["N", 0.1849, 0.4347, 0.7264], ["Mg", 0.8684, 0.5491, 0.9453], ["N", 0.6627, 0.8182, 0.7119], ["O", 0.9763, 0.9865, 0.9628], ["O", 0.9988, 0.1782, 0.7572], ["Al", 0.5163, 0.6923, 0.6338], ["Al", 0.5443, 0.2707, 0.6473], ["N", 0.8237, 0.8374, 0.7685], ["Al", 0.1222, 0.4586, 0.6365], ["O", 0.6231, 0.4415, 0.6637], ["Al", 0.1996, 0.0125, 0.7352], ["Al", 0.3351, 0.3558, 0.6337], ["O", 0.3806, 0.2276, 0.6224]]}, "structure_after_r2scan": {"lattice_angstrom": [[9.567, 5.524, 0.0], [-9.567, 5.524, 0.0], [0.0, 0.0, 48.356]], "sites_fractional": [["Ga", 0.998, 0.4975, 0.5805], ["Ga", 0.1663, 0.827, 0.5815], ["Ga", 0.9949, 0.9929, 0.5821], ["Ga", 0.1654, 0.3323, 0.5781], ["Ga", 0.3332, 0.6659, 0.5781], ["Ga", 0.3388, 0.171, 0.5833], ["Ga", 0.4962, 0.5, 0.5803], ["Ga", 0.6673, 0.8313, 0.5769], ["Ga", 0.5005, 0.9988, 0.5801], ["Ga", 0.6632, 0.3302, 0.5802], ["Ga", 0.833, 0.6628, 0.582], ["Ga", 0.8266, 0.1595, 0.5777], ["N", 0.1657, 0.6638, 0.566], ["N", 0.3322, 0.0004, 0.5693], ["N", 0.1661, 0.1615, 0.5691], ["N", 0.3313, 0.4987, 0.5656], ["N", 0.5009, 0.8343, 0.5656], ["N", 0.4987, 0.3337, 0.567], ["N", 0.6673, 0.6635, 0.5667], ["N", 0.835, 0.9974, 0.5657], ["N", 0.6622, 0.1644, 0.566], ["N", 0.8304, 0.4968, 0.567], ["N", 0.001, 0.8306, 0.5683], ["N", 0.9961, 0.3281, 0.5667], ["Ga", 0.1662, 0.6663, 0.5264], ["Ga", 0.3329, 0.0004, 0.5276], ["Ga", 0.1668, 0.165, 0.5275], ["Ga", 0.3337, 0.5002, 0.5259], ["Ga", 0.5, 0.8339, 0.5258], ["Ga", 0.4998, 0.3333, 0.5269], ["Ga", 0.6671, 0.6654, 0.5265], ["Ga", 0.8344, 0.9999, 0.5259], ["Ga", 0.6656, 0.1666, 0.5261], ["Ga", 0.8328, 0.4999, 0.527], ["Ga", 1.0, 0.8327, 0.5275], ["Ga", 0.9996, 0.3334, 0.5264], ["N", 0.0, 0.5, 0.5133], ["N", 0.1667, 0.8333, 0.5133], ["N", 0.0, 0.0, 0.5133], ["N", 0.1667, 0.3333, 0.5133], ["N", 0.3333, 0.6667, 0.5133], ["N", 0.3333, 0.1667, 0.5133], ["N", 0.5, 0.5, 0.5133], ["N", 0.6667, 0.8333, 0.5133], ["N", 0.5, 0.0, 0.5133], ["N", 0.6667, 0.3333, 0.5133], ["N", 0.8333, 0.6667, 0.5133], ["N", 0.8333, 0.1667, 0.5133], ["Ga", 0.0, 0.5, 0.4728], ["Ga", 0.1667, 0.8333, 0.4728], ["Ga", 0.0, 0.0, 0.4728], ["Ga", 0.1667, 0.3333, 0.4728], ["Ga", 0.3333, 0.6667, 0.4728], ["Ga", 0.3333, 0.1667, 0.4728], ["Ga", 0.5, 0.5, 0.4728], ["Ga", 0.6667, 0.8333, 0.4728], ["Ga", 0.5, 0.0, 0.4728], ["Ga", 0.6667, 0.3333, 0.4728], ["Ga", 0.8333, 0.6667, 0.4728], ["Ga", 0.8333, 0.1667, 0.4728], ["N", 0.1667, 0.6667, 0.4596], ["N", 0.3333, 1.0, 0.4596], ["N", 0.1667, 0.1667, 0.4596], ["N", 0.3333, 0.5, 0.4596], ["N", 0.5, 0.8333, 0.4596], ["N", 0.5, 0.3333, 0.4596], ["N", 0.6667, 0.6667, 0.4596], ["N", 0.8333, 1.0, 0.4596], ["N", 0.6667, 0.1667, 0.4596], ["N", 0.8333, 0.5, 0.4596], ["N", 0.0, 0.8333, 0.4596], ["N", 1.0, 0.3333, 0.4596], ["Ga", 0.1667, 0.6667, 0.4191], ["Ga", 0.3333, 1.0, 0.4191], ["Ga", 0.1667, 0.1667, 0.4191], ["Ga", 0.3333, 0.5, 0.4191], ["Ga", 0.5, 0.8333, 0.4191], ["Ga", 0.5, 0.3333, 0.4191], ["Ga", 0.6667, 0.6667, 0.4191], ["Ga", 0.8333, 1.0, 0.4191], ["Ga", 0.6667, 0.1667, 0.4191], ["Ga", 0.8333, 0.5, 0.4191], ["Ga", 0.0, 0.8333, 0.4191], ["Ga", 1.0, 0.3333, 0.4191], ["N", 0.0, 0.5, 0.4059], ["N", 0.1667, 0.8333, 0.4059], ["N", 0.0, 0.0, 0.4059], ["N", 0.1667, 0.3333, 0.4059], ["N", 0.3333, 0.6667, 0.4059], ["N", 0.3333, 0.1667, 0.4059], ["N", 0.5, 0.5, 0.4059], ["N", 0.6667, 0.8333, 0.4059], ["N", 0.5, 0.0, 0.4059], ["N", 0.6667, 0.3333, 0.4059], ["N", 0.8333, 0.6667, 0.4059], ["N", 0.8333, 0.1667, 0.4059], ["Ga", 0.0, 0.5, 0.3654], ["Ga", 0.1667, 0.8333, 0.3654], ["Ga", 0.0, 0.0, 0.3654], ["Ga", 0.1667, 0.3333, 0.3654], ["Ga", 0.3333, 0.6667, 0.3654], ["Ga", 0.3333, 0.1667, 0.3654], ["Ga", 0.5, 0.5, 0.3654], ["Ga", 0.6667, 0.8333, 0.3654], ["Ga", 0.5, 0.0, 0.3654], ["Ga", 0.6667, 0.3333, 0.3654], ["Ga", 0.8333, 0.6667, 0.3654], ["Ga", 0.8333, 0.1667, 0.3654], ["N", 0.1667, 0.6667, 0.3522], ["N", 0.3333, 1.0, 0.3522], ["N", 0.1667, 0.1667, 0.3522], ["N", 0.3333, 0.5, 0.3522], ["N", 0.5, 0.8333, 0.3522], ["N", 0.5, 0.3333, 0.3522], ["N", 0.6667, 0.6667, 0.3522], ["N", 0.8333, 1.0, 0.3522], ["N", 0.6667, 0.1667, 0.3522], ["N", 0.8333, 0.5, 0.3522], ["N", 0.0, 0.8333, 0.3522], ["N", 1.0, 0.3333, 0.3522], ["H", 0.3333, 1.0, 0.3311], ["H", 0.1667, 0.1667, 0.3311], ["H", 0.3333, 0.5, 0.3311], ["H", 0.5, 0.8333, 0.3311], ["H", 0.6667, 0.6667, 0.3311], ["H", 0.6667, 0.1667, 0.3311], ["H", 0.8333, 0.5, 0.3311], ["H", 0.0, 0.8333, 0.3311], ["H", 1.0, 0.3333, 0.3311], ["Ga", 0.0047, 0.5042, 0.0001], ["Ga", 0.1719, 0.8362, 0.9991], ["Ga", 0.9985, 0.0004, 0.9998], ["Ga", 0.1699, 0.3357, 0.0068], ["Ga", 0.3315, 0.6675, 0.0015], ["Ga", 0.3374, 0.1682, 0.0003], ["Ga", 0.5024, 0.4994, 0.9988], ["Ga", 0.6633, 0.833, 0.0006], ["Ga", 0.5054, 0.007, 0.9971], ["Ga", 0.6688, 0.3387, 0.0016], ["Ga", 0.8331, 0.6716, 0.0017], ["Ga", 0.8294, 0.1701, 0.9968], ["N", 0.1668, 0.6684, 0.0143], ["N", 0.3378, 0.0013, 0.013], ["N", 0.1665, 0.1664, 0.0131], ["N", 0.337, 0.5018, 0.014], ["N", 0.499, 0.8373, 0.0126], ["N", 0.5018, 0.3367, 0.0141], ["N", 0.6637, 0.6673, 0.0142], ["N", 0.8314, 0.0046, 0.0122], ["N", 0.6688, 0.171, 0.0132], ["N", 0.8385, 0.505, 0.0134], ["N", 0.0051, 0.8376, 0.0132], ["N", 0.9999, 0.3334, 0.0123], ["Ga", 0.1665, 0.6675, 0.0539], ["Ga", 0.3346, 0.9995, 0.053], ["Ga", 0.1667, 0.1646, 0.0542], ["Ga", 0.3361, 0.502, 0.0545], ["Ga", 0.5003, 0.8352, 0.0532], ["Ga", 0.5003, 0.3341, 0.0538], ["Ga", 0.6658, 0.6665, 0.0539], ["Ga", 0.8327, 0.0011, 0.0529], ["Ga", 0.6663, 0.1663, 0.0532], ["Ga", 0.834, 0.5008, 0.0537], ["Ga", 0.0015, 0.8338, 0.0534], ["Ga", 0.9975, 0.3328, 0.0538], ["N", 0.0, 0.5, 0.0669], ["N", 0.1667, 0.8333, 0.0669], ["N", 0.0, 0.0, 0.0669], ["N", 0.1667, 0.3333, 0.0669], ["N", 0.3333, 0.6667, 0.0669], ["N", 0.3333, 0.1667, 0.0669], ["N", 0.5, 0.5, 0.0669], ["N", 0.6667, 0.8333, 0.0669], ["N", 0.5, 0.0, 0.0669], ["N", 0.6667, 0.3333, 0.0669], ["N", 0.8333, 0.6667, 0.0669], ["N", 0.8333, 0.1667, 0.0669], ["Ga", 0.0, 0.5, 0.1074], ["Ga", 0.1667, 0.8333, 0.1074], ["Ga", 0.0, 0.0, 0.1074], ["Ga", 0.1667, 0.3333, 0.1074], ["Ga", 0.3333, 0.6667, 0.1074], ["Ga", 0.3333, 0.1667, 0.1074], ["Ga", 0.5, 0.5, 0.1074], ["Ga", 0.6667, 0.8333, 0.1074], ["Ga", 0.5, 0.0, 0.1074], ["Ga", 0.6667, 0.3333, 0.1074], ["Ga", 0.8333, 0.6667, 0.1074], ["Ga", 0.8333, 0.1667, 0.1074], ["N", 0.1667, 0.6667, 0.1207], ["N", 0.3333, 1.0, 0.1207], ["N", 0.1667, 0.1667, 0.1207], ["N", 0.3333, 0.5, 0.1207], ["N", 0.5, 0.8333, 0.1207], ["N", 0.5, 0.3333, 0.1207], ["N", 0.6667, 0.6667, 0.1207], ["N", 0.8333, 1.0, 0.1207], ["N", 0.6667, 0.1667, 0.1207], ["N", 0.8333, 0.5, 0.1207], ["N", 0.0, 0.8333, 0.1207], ["N", 1.0, 0.3333, 0.1207], ["Ga", 0.1667, 0.6667, 0.1611], ["Ga", 0.3333, 1.0, 0.1611], ["Ga", 0.1667, 0.1667, 0.1611], ["Ga", 0.3333, 0.5, 0.1611], ["Ga", 0.5, 0.8333, 0.1611], ["Ga", 0.5, 0.3333, 0.1611], ["Ga", 0.6667, 0.6667, 0.1611], ["Ga", 0.8333, 1.0, 0.1611], ["Ga", 0.6667, 0.1667, 0.1611], ["Ga", 0.8333, 0.5, 0.1611], ["Ga", 0.0, 0.8333, 0.1611], ["Ga", 1.0, 0.3333, 0.1611], ["N", 0.0, 0.5, 0.1744], ["N", 0.1667, 0.8333, 0.1744], ["N", 0.0, 0.0, 0.1744], ["N", 0.1667, 0.3333, 0.1744], ["N", 0.3333, 0.6667, 0.1744], ["N", 0.3333, 0.1667, 0.1744], ["N", 0.5, 0.5, 0.1744], ["N", 0.6667, 0.8333, 0.1744], ["N", 0.5, 0.0, 0.1744], ["N", 0.6667, 0.3333, 0.1744], ["N", 0.8333, 0.6667, 0.1744], ["N", 0.8333, 0.1667, 0.1744], ["Ga", 0.0, 0.5, 0.2148], ["Ga", 0.1667, 0.8333, 0.2148], ["Ga", 0.0, 0.0, 0.2148], ["Ga", 0.1667, 0.3333, 0.2148], ["Ga", 0.3333, 0.6667, 0.2148], ["Ga", 0.3333, 0.1667, 0.2148], ["Ga", 0.5, 0.5, 0.2148], ["Ga", 0.6667, 0.8333, 0.2148], ["Ga", 0.5, 0.0, 0.2148], ["Ga", 0.6667, 0.3333, 0.2148], ["Ga", 0.8333, 0.6667, 0.2148], ["Ga", 0.8333, 0.1667, 0.2148], ["N", 0.1667, 0.6667, 0.2281], ["N", 0.3333, 1.0, 0.2281], ["N", 0.1667, 0.1667, 0.2281], ["N", 0.3333, 0.5, 0.2281], ["N", 0.5, 0.8333, 0.2281], ["N", 0.5, 0.3333, 0.2281], ["N", 0.6667, 0.6667, 0.2281], ["N", 0.8333, 1.0, 0.2281], ["N", 0.6667, 0.1667, 0.2281], ["N", 0.8333, 0.5, 0.2281], ["N", 0.0, 0.8333, 0.2281], ["N", 1.0, 0.3333, 0.2281], ["H", 0.3333, 1.0, 0.2492], ["H", 0.1667, 0.1667, 0.2492], ["H", 0.3333, 0.5, 0.2492], ["H", 0.5, 0.8333, 0.2492], ["H", 0.6667, 0.6667, 0.2492], ["H", 0.6667, 0.1667, 0.2492], ["H", 0.8333, 0.5, 0.2492], ["H", 0.0, 0.8333, 0.2492], ["H", 1.0, 0.3333, 0.2492], ["O", 0.0209, 0.5201, 0.9616], ["Al", 0.3398, 0.7725, 0.8282], ["O", 0.2241, 0.5488, 0.6622], ["Mg", 0.3247, 0.0171, 0.9403], ["N", 0.007, 0.1833, 0.9127], ["Mg", 0.1479, 0.3705, 0.6853], ["N", 0.4703, 0.6502, 0.7596], ["O", 0.4097, 0.8089, 0.8617], ["Mg", 0.3558, 0.2675, 0.6983], ["O", 0.4328, 0.1649, 0.6753], ["O", 0.0168, 0.4433, 0.8107], ["Mg", 0.1737, 0.157, 0.8097], ["O", 0.1772, 0.3438, 0.6168], ["Al", 0.3568, 0.7738, 0.8979], ["N", 0.9939, 0.4917, 0.6191], ["Al", 0.3642, 0.7052, 0.7792], ["N", 0.6719, 0.0336, 0.8316], ["Al", 0.8726, 0.0008, 0.7787], ["O", 0.3486, 0.1701, 0.9637], ["Al", 0.3522, 0.5672, 0.7265], ["O", 0.5597, 0.0059, 0.6947], ["Al", 0.9618, 0.7961, 0.7579], ["Al", 0.6221, 0.1729, 0.837], ["Al", 0.735, 0.1266, 0.6852], ["Al", 0.9369, 0.7356, 0.694], ["O", 0.8611, 0.9942, 0.8648], ["O", 0.7526, 0.3483, 0.8447], ["Al", 0.5213, 0.8272, 0.6939], ["Al", 0.6543, 0.5473, 0.6365], ["Al", 0.1808, 0.6657, 0.9483], ["Al", 0.2636, 0.93, 0.7958], ["O", 0.305, 0.8646, 0.6674], ["N", 0.2834, 0.3372, 0.779], ["N", 0.8819, 0.637, 0.8222], ["O", 0.5444, 0.0364, 0.9593], ["O", 0.7289, 0.2646, 0.6697], ["O", 0.357, 0.7058, 0.708], ["Al", 0.597, 0.0213, 0.7943], ["O", 0.1096, 0.8662, 0.8654], ["Mg", 0.4855, 0.2872, 0.7996], ["N", 0.1364, 0.9201, 0.7711], ["Al", 0.1633, 0.2653, 0.7472], ["Mg", 0.9487, 0.1287, 0.6385], ["O", 0.6639, 0.8297, 0.6157], ["O", 0.9547, 0.9745, 0.6201], ["O", 0.6555, 0.3097, 0.6183], ["Mg", 0.7514, 0.6233, 0.7912], ["O", 0.3127, 0.0887, 0.8133], ["O", 0.185, 0.6008, 0.7714], ["O", 0.5986, 0.4462, 0.7685], ["Al", 0.5225, 0.0831, 0.8942], ["O", 0.6522, 0.8102, 0.9622], ["O", 0.9119, 0.6174, 0.7635], ["O", 0.2047, 0.8265, 0.9619], ["Mg", 0.1957, 0.6792, 0.6843], ["N", 0.6566, 0.0248, 0.8955], ["O", 0.9942, 0.2986, 0.6569], ["O", 0.8177, 0.6766, 0.9643], ["Al", 0.6807, 0.2249, 0.943], ["O", 0.1637, 0.009, 0.9197], ["Mg", 0.0856, 0.2169, 0.8735], ["Al", 0.4532, 0.467, 0.7605], ["N", 0.8374, 0.6632, 0.622], ["O", 0.4492, 0.4669, 0.7209], ["O", 0.7522, 0.5646, 0.8767], ["Mg", 0.1869, 0.4483, 0.7984], ["O", 0.8443, 0.1241, 0.7104], ["O", 0.5789, 0.4736, 0.8243], ["Mg", 0.758, 0.4605, 0.7452], ["O", 0.3659, 0.9346, 0.9066], ["O", 0.7699, 0.0185, 0.6617], ["Al", 0.8122, 0.8189, 0.9491], ["Al", 0.6489, 0.9674, 0.6333], ["Al", 0.6113, 0.904, 0.862], ["O", 0.9471, 0.663, 0.9167], ["Al", 0.3455, 0.8235, 0.6351], ["O", 0.3516, 0.6235, 0.816], ["O", 0.3105, 0.6381, 0.9642], ["N", 0.4859, 0.5103, 0.6195], ["O", 0.2133, 0.2054, 0.8496], ["Al", 0.0266, 0.0361, 0.927], ["Mg", 0.0456, 0.4702, 0.7451], ["O", 0.8269, 0.3792, 0.9173], ["O", 0.5406, 0.2042, 0.9205], ["O", 0.2093, 0.1593, 0.7268], ["O", 0.1719, 0.7916, 0.6194], ["Mg", 0.8335, 0.9457, 0.6969], ["O", 0.2794, 0.3206, 0.668], ["Al", 0.6523, 0.8098, 0.7501], ["Mg", 0.4998, 0.5923, 0.8349], ["N", 0.7071, 0.0042, 0.7666], ["O", 0.7927, 0.1294, 0.6155], ["O", 0.0152, 0.8501, 0.7223], ["Mg", 0.4663, 0.6343, 0.9459], ["O", 0.9958, 0.553, 0.8651], ["O", 0.4751, 0.7423, 0.9151], ["O", 0.3592, 0.686, 0.6159], ["Al", 0.8622, 0.094, 0.8365], ["Mg", 0.5982, 0.9183, 0.9342], ["Al", 0.8336, 0.0404, 0.8986], ["O", 0.5067, 0.8144, 0.6559], ["O", 0.6528, 0.6841, 0.6563], ["O", 0.9572, 0.2617, 0.8528], ["Al", 0.0029, 0.6518, 0.6352], ["O", 0.7797, 0.5799, 0.7095], ["O", 0.8213, 0.2069, 0.9594], ["O", 0.8427, 0.3334, 0.7434], ["O", 0.4853, 0.1239, 0.8613], ["O", 0.3219, 0.9851, 0.7209], ["N", 0.8386, 0.8886, 0.9149], ["O", 0.499, 0.9771, 0.6191], ["O", 0.9583, 0.0737, 0.8099], ["N", 0.409, 0.8775, 0.7949], ["Al", 0.8753, 0.5265, 0.8933], ["Mg", 0.826, 0.3074, 0.6341], ["Al", 0.0315, 0.7173, 0.8452], ["Al", 0.7341, 0.5052, 0.8421], ["O", 0.9087, 0.8537, 0.673], ["Al", 0.8336, 0.8175, 0.6394], ["Mg", 0.0247, 0.6113, 0.7947], ["O", 0.6783, 0.3606, 0.9635], ["Mg", 0.7938, 0.4572, 0.6813], ["O", 0.4848, 0.4844, 0.9609], ["Mg", 0.1179, 0.8271, 0.9044], ["Al", 0.9369, 0.4024, 0.8425], ["N", 0.9929, 0.633, 0.6732], ["O", 0.6209, 0.7495, 0.8571], ["Mg", 0.6236, 0.61, 0.6983], ["Al", 0.8297, 0.1649, 0.7449], ["Mg", 0.4969, 0.3272, 0.9456], ["Al", 0.399, 0.0067, 0.6897], ["Mg", 0.9631, 0.3223, 0.931], ["O", 0.5893, 0.1802, 0.801], ["Mg", 0.2737, 0.0668, 0.8549], ["Mg", 0.7882, 0.7744, 0.8781], ["O", 0.1771, 0.7656, 0.8213], ["O", 0.1929, 0.6661, 0.9125], ["N", 0.1727, 0.4139, 0.7263], ["Mg", 0.8567, 0.537, 0.9472], ["N", 0.6494, 0.7984, 0.712], ["O", 0.9657, 0.9771, 0.9627], ["O", 0.9828, 0.1585, 0.7577], ["Al", 0.5077, 0.6814, 0.6341], ["Al", 0.5302, 0.2562, 0.6462], ["N", 0.8087, 0.815, 0.7684], ["Al", 0.113, 0.4459, 0.6365], ["O", 0.6143, 0.4261, 0.6626], ["Al", 0.1863, 0.9914, 0.7357], ["Al", 0.327, 0.3468, 0.6337], ["O", 0.3726, 0.2192, 0.6218]]}, "definitions": "The barrier for holes is the channel's valence edge less the insulator's, and that for electrons is the insulator's conduction edge less the channel's. By our own rule, the glass's valence edge passes over one filled level for every 20 anions, which in oxides usually puts it 0.2 to 0.7 eV under the highest, and with nitrogen can put it further. Its conduction edge passes over up to as many empty levels that are spread over fewer than ten atoms.", "run_times": ["r²SCAN and HSE06 on the channel's crystal (4 atoms): 11 s on 16 vCPUs (Intel Xeon).", "melt, quench and vibrations of the glass with PET-MAD, 6 runs (131 atoms): 2,327 to 3,266 s each on 4 vCPUs (AMD EPYC).", "r²SCAN relaxation of the glass in the DFT code, 6 runs (131 atoms): 96 to 586 s each on 16 vCPUs (AMD EPYC, Intel Xeon).", "levels of the glass in the DFT code, once with HSE06 and twice with dielectric-dependent PBE0, 6 runs (131 atoms): 287 to 531 s each on 16 vCPUs (AMD EPYC, Intel Xeon).", "melt and quench of the insulator on the channel with PET-MAD, 10 runs (318 atoms): 1,454 to 3,241 s each on 16 vCPUs (AMD EPYC, Intel Xeon).", "r²SCAN relaxation of the stack in the DFT code, 10 runs (408 atoms): 329 to 1,126 s each on 16 vCPUs (AMD EPYC, Intel Xeon)."]}